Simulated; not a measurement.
{"formula": "HfZrO4", "space_group": "Cmmm", "property": "a dopant's or impurity's charge states, levels and formation energy", "of": {"defect": "interstitial Zn"}, "series": ["Guests between the atoms in HfZrO4 (Cmmm)", "Zn between the atoms in different crystals"], "results": {"r²SCAN": {"method": {"name": "r²SCAN supercell at one k-point, searched from several starting structures in PBEsol, corrected for its size, and set against HSE06's band edges, with the energies of the states that are stable or nearly so from a larger supercell of 144 atoms", "program": "VASP 6.6.1 for the supercells and the alignment of the band edges, and our DFT code for the host's permittivities, gap in HSE06 and competing phases, with our own scripts for the search, the relaxations and the size correction", "known_error": "As it's run here, against 10 measured levels of interstitials (all in Si or Ge), this method was 0.08 eV off on average, or 7% of the gap (18% at worst), where guessing mid-gap is 27% off. Any that it didn't find in the gap (2) count as at its edge. That passed our mark. The tests of the method as it's run here weren't blind: the calculation, and our rules for which values count, were refined after results on those cases had been seen, though nothing was fitted to them. Formation energies were checked only for 8 interstitial 3d metals in Si, and were 0.43 eV (16%) from measured ones on average, and mostly too low.", "formation_energies": "They are VASP's, all lowered by 0.13 eV, which is our DFT code's difference from it on single points at a charge of +2, each with its own elements. That is because VASP's PAW files here are lighter."}, "values": {"host_band_gap_in_HSE06_eV": 5.3, "stable_charges": [2, 1, 0], "further_charges_may_be_stable": true, "transition_levels": [{"charges": "+2/+1", "rests_on": "the carrier's orbital in the distorted cell without it, which avoids self-interaction", "above_valence_band_eV": 4.65, "below_conduction_band_eV": 0.65, "kind": "electron localised at the defect"}, {"charges": "+1/0", "above_valence_band_eV": null, "below_conduction_band_eV": null}], "formation_energy_with_fermi_level_at_valence_band_top_eV": {"+2": -4.68, "+1": -0.03, "0": null}, "formation_energy_with_fermi_level_in_mid_gap_eV": 0.62, "growth_for_these_energies": {"favours_the_defect": "most", "chemical_potentials_from_elements_at_0_K_eV": {"Zn": 0.0}, "in_equilibrium_with": ["elemental Zn"]}, "unpaired_electrons": {"+2": 0, "+1": 1}, "capture_of_a_carrier": {"charge_before": 1, "captures": "hole", "zero_phonon_line_eV": 4.65, "relaxation_energy_eV": 0.87, "mean_phonon_energy_meV": 76, "huang_rhys_factor": 11.3, "classical_barrier_to_nonradiative_capture_eV": 4.12, "emission_peak_if_radiative_eV": 3.78, "emission_width_at_300_K_eV": 0.64}}, "bader_charges": {"method": "Bader's partition of r²SCAN's density in our DFT code, on VASP's structures and spins, in units of e. They are usually much smaller than formal charges.", "by_the_cell's_charge": {"+2": {"guest": 1.24, "nearest_neighbours": [{"element": "O", "count": 4, "mean_charge": -1.36, "in_the_perfect_crystal": -1.37}]}}}, "second_code": {"method": "Our DFT code repeated the stable states in r²SCAN as single points on VASP's structures and spins, with its own PAW files and its own energies of the elements. It then searched each for a lower electronic state, with the spin free and the atoms held. The structures, the band edges, any change in a larger supercell and any hydrogen-like estimate are taken from the first calculation, so those aren't checked. For a localised carrier only the closed shell at its structure was repeated, since its energy is taken from that.", "levels_above_valence_band": {"(+2/+1)": {"VASP_eV": 4.65, "dft_eV": 4.69, "difference_as_percent_of_the_gap": 0.9}}, "formation_energy_from_the_elements_in_mid_gap": {"VASP_eV": 0.75, "dft_eV": 0.62, "difference_as_percent": -16.9}, "search_by_charge": {"+2": "It found no state more than 0.05 eV lower."}}}, "HSE06": {"method": {"name": "HSE06 supercell at one k-point, with the atoms relaxed from where r²SCAN left them after a search in PBEsol, and also from where the other hybrid did, and corrected for its size, with r²SCAN's changes of energy in a larger supercell of 144 atoms", "program": "Our DFT code, after the semilocal runs in VASP 6.6.1, with our own scripts for the search, the relaxations and the size correction", "known_error": "As it's run here, against 9 measured levels of interstitials (all in Si or Ge), this method was 0.13 eV off on average, or 12% of the gap (28% at worst), where guessing mid-gap is 26% off. Any that it didn't find in the gap (2) count as at its edge. That missed our pass mark, since it lacked over a fifth of the levels. It gave no value for 1 more. The tests of the method as it's run here weren't blind: the calculation, and our rules for which values count, were refined after results on those cases had been seen, though nothing was fitted to them."}, "values": {"host_band_gap_eV": 5.36, "stable_charges": [2, 1, 0], "further_charges_may_be_stable": true, "transition_levels": [{"charges": "+2/+1", "above_valence_band_eV": 5.09, "below_conduction_band_eV": 0.27}, {"charges": "+1/0", "above_valence_band_eV": 5.12, "below_conduction_band_eV": 0.23, "doubt": "One of its states may have a widely spread carrier, so it is less sure"}], "capture_of_a_carrier": {"charge_before": 1, "captures": "hole", "zero_phonon_line_eV": 5.09, "relaxation_energy_eV": 0.96, "mean_phonon_energy_meV": 76, "huang_rhys_factor": 12.6, "classical_barrier_to_nonradiative_capture_eV": 4.46, "emission_peak_if_radiative_eV": 4.13, "emission_width_at_300_K_eV": 0.67}}}, "DD-RSH-CAM": {"method": {"name": "DD-RSH-CAM supercell at one k-point, with the atoms relaxed from where r²SCAN left them after a search in PBEsol, and also from where the other hybrid did, and corrected for its size, with r²SCAN's changes of energy in a larger supercell of 144 atoms", "program": "Our DFT code, after the semilocal runs in VASP 6.6.1, with our own scripts for the search, the relaxations and the size correction", "known_error": "As it's run here, against 9 measured levels of interstitials (all in Si or Ge), this method was 0.23 eV off on average, or 20% of the gap (54% at worst), and mostly too high, where guessing mid-gap is 26% off. Any that it didn't find in the gap (2) count as at its edge. That missed our pass mark, since it lacked over a fifth of the levels. It gave no value for 1 more. The tests of the method as it's run here weren't blind: the calculation, and our rules for which values count, were refined after results on those cases had been seen, though nothing was fitted to them."}, "values": {"host_band_gap_eV": 6.52, "stable_charges": [2, 1, 0], "further_charges_may_be_stable": true, "transition_levels": [{"charges": "+2/+1", "above_valence_band_eV": 5.81, "below_conduction_band_eV": 0.71}, {"charges": "+1/0", "above_valence_band_eV": 6.01, "below_conduction_band_eV": 0.51}], "capture_of_a_carrier": {"charge_before": 1, "captures": "hole", "zero_phonon_line_eV": 5.81, "relaxation_energy_eV": 1.13, "mean_phonon_energy_meV": 76, "huang_rhys_factor": 14.7, "classical_barrier_to_nonradiative_capture_eV": 4.88, "emission_peak_if_radiative_eV": 4.69, "emission_width_at_300_K_eV": 0.73}}}}, "agreement": "The functionals r²SCAN, HSE06 and DD-RSH-CAM agree that this defect can turn positive (a donor level), and that it is stable at a charge of +2, +1 and 0. A level counts here however deep it is, and needn't dope the crystal. Further charges may be stable in each. Of the levels that can be compared, (+2/+1) differs most: r²SCAN, HSE06 and DD-RSH-CAM put it 88%, 95% and 89% of the way up their gaps, and differ by 7% of the gap. Levels that aren't settled in r²SCAN are left out of this comparison, and may differ more. These results aren't independent: the hybrids start from r²SCAN's structures and spins, or from each other's, and try no other charge, and r²SCAN takes HSE06's band edges.", "formation_energy_from_the_elements_in_mid_gap": {"about": "The guest comes from its element at 0 K, and any atom that it replaces returns to its own, so no compound limits their chemical potentials. The Fermi level is in the middle of HSE06's gap, and each method has its own lowest charge there. The elements have r²SCAN's structures and magnetic orders in each method, but for weak moments and moves worth under 0.05 eV, and any change that r²SCAN found in a larger supercell is added in each. Unless it's noted otherwise, the r²SCAN and rev-vdW-DF2 values are VASP's, shifted by our DFT code's difference from it on single points in r²SCAN. The HSE06 value comes from the same code and supercells as its levels, with no dispersion forces. The rev-vdW-DF2 value comes from single points in VASP on r²SCAN's structures and spins, at each charge within 0.5 eV of the lowest in r²SCAN. HSE06's and rev-vdW-DF2's formation energies haven't been checked against measurements.", "r²SCAN": {"program": "VASP, shifted towards our DFT code", "charge": 2, "energy_eV": 0.62}, "HSE06": {"program": "our DFT code", "charge": 2, "energy_eV": 0.6, "by_charge_with_fermi_level_at_valence_band_top_eV": {"+2": -4.76, "+1": 0.33, "0": 5.45}}, "rev-vdW-DF2": {"program": "VASP, shifted towards our DFT code", "charge": 2, "energy_eV": 0.88}, "agreement": {"on_the_sign": "they agree", "spread_eV": 0.28, "spread_as_percent_of_the_mean_size": 40}}, "explaining_quantities": {"about": "These are for the first supercell, and the charges that came out stable, except those whose energy is only an estimate. Each functional relaxes from the last one's structure, and stops once it's predicted to gain under 8 meV more (16 in r²SCAN, after its first step), so distances may be a few hundredths of an Å off its own minimum, or still the last one's. One k-point can split bonds that should be equal, by as much as 6% for a soft centre in a narrow gap, and so a splitting of that size doesn't show a real distortion. A guest's move off its site may be false too. Orbitals are Kohn–Sham ones at the supercell's one k-point, which misses the band edges, and count from that functional's own valence-band top with no correction for the cell's charge, so they aren't transition levels. The nearest atoms needn't all be bonded.", "host_band_edges_on_r²SCAN's_structure_with_the_mean_potentials_aligned": {"r²SCAN": {"valence_band_top_eV": 0.0, "conduction_band_bottom_eV": 4.17}, "HSE06": {"valence_band_top_eV": -0.7, "conduction_band_bottom_eV": 4.59}}, "host_static_permittivity_in_r²SCAN_principal_values": [27.3, 30.3, 32.2], "r²SCAN": {"moments_and_shares": "within VASP's atomic spheres", "by_charge": {"+2": {"no_atom_moved_in_this_functional": true, "nearest_atoms_Å": {"O": [1.94, 1.94, 1.94, 1.94]}, "largest_move_of_a_host_atom_Å": 0.27, "the_cell's_moment_μB": 0, "highest_filled_orbital": {"eV": -0.2, "percent_on_the_guest": 2}, "lowest_empty_orbital": {"eV": 4.3, "percent_on_the_guest": 1}}, "+1": {"nearest_atoms_Å": {"O": [1.92, 1.92, 1.96, 1.97]}, "largest_move_of_a_host_atom_Å": 0.27, "percent_of_the_trapped_carrier_on_the_guest": 2}}}, "HSE06": {"moments_and_shares": "Hirshfeld's and Voronoi's, in our DFT code", "by_charge": {"+2": {"nearest_atoms_Å": {"O": [1.93, 1.93, 1.93, 1.93]}, "largest_move_of_a_host_atom_Å": 0.27, "the_cell's_moment_μB": 0, "highest_filled_orbital": {"eV": -0.18, "percent_on_the_guest": 2}, "lowest_empty_orbital": {"eV": 5.52, "percent_on_the_guest": 1}}, "+1": {"nearest_atoms_Å": {"O": [1.91, 1.92, 1.96, 1.97]}, "largest_move_of_a_host_atom_Å": 0.26, "the_cell's_moment_μB": 1, "moment_on_the_guest_μB": 0.03, "highest_filled_orbital": {"eV": 4.53, "percent_on_the_guest": 3}, "lowest_empty_orbital": {"eV": 5.51, "percent_on_the_guest": 1}}, "0": {"nearest_atoms_Å": {"O": [1.92, 1.92, 1.94, 2.0]}, "largest_move_of_a_host_atom_Å": 0.35, "the_cell's_moment_μB": 0, "highest_filled_orbital": {"eV": 4.32, "percent_on_the_guest": 0}, "lowest_empty_orbital": {"eV": 5.55, "percent_on_the_guest": 1}}}}, "DD-RSH-CAM": {"moments_and_shares": "Hirshfeld's and Voronoi's, in our DFT code", "by_charge": {"+2": {"nearest_atoms_Å": {"O": [1.92, 1.92, 1.92, 1.92]}, "largest_move_of_a_host_atom_Å": 0.27, "the_cell's_moment_μB": 0, "highest_filled_orbital": {"eV": -0.21, "percent_on_the_guest": 1}, "lowest_empty_orbital": {"eV": 6.65, "percent_on_the_guest": 1}}, "+1": {"nearest_atoms_Å": {"O": [1.91, 1.91, 1.94, 1.96]}, "largest_move_of_a_host_atom_Å": 0.25, "the_cell's_moment_μB": 1, "moment_on_the_guest_μB": 0.03, "highest_filled_orbital": {"eV": 4.74, "percent_on_the_guest": 3}, "lowest_empty_orbital": {"eV": 6.67, "percent_on_the_guest": 1}}, "0": {"nearest_atoms_Å": {"O": [1.91, 1.91, 1.94, 1.99]}, "largest_move_of_a_host_atom_Å": 0.37, "the_cell's_moment_μB": 0, "highest_filled_orbital": {"eV": 4.68, "percent_on_the_guest": 0}, "lowest_empty_orbital": {"eV": 6.72, "percent_on_the_guest": 1}}}}}, "structure": {"host": {"relaxed_in": "r²SCAN", "relaxed_by": "our DFT code", "cell": {"a": 6.855, "b": 6.871, "c": 3.238}, "sites": [["Hf", "2a", 0, 0, 0], ["Zr", "2c", 0.5, 0, 0.5], ["O", "4g", 0.3043, 0, 0], ["O", "4j", 0, 0.1935, 0.5]], "starting_structure": "a calculated one from the Materials Project"}, "defect_in_r²SCAN": {"supercell_vectors_Å": [[6.855, -6.871, 0.0], [-6.855, -6.871, 0.0], [0.0, 0.0, -9.715]], "the_16_nearest_atoms_from_the_guest_by_charge_Å": {"+2": [["O", -1.74, 0.39, 0.76], ["O", 0.36, 1.75, -0.75], ["O", 1.74, -0.39, 0.76], ["O", -0.35, -1.75, -0.75], ["Hf", 1.84, -1.92, -0.86], ["Hf", -1.84, 1.92, -0.86], ["Zr", -1.94, -1.86, 0.86], ["Zr", 1.94, 1.86, 0.86], ["O", -0.4, -1.7, 2.35], ["O", -1.69, 0.43, -2.35], ["O", 0.41, 1.7, 2.35], ["O", 1.7, -0.43, -2.35], ["Hf", 1.69, -1.73, 2.44], ["Hf", -1.69, 1.73, 2.44], ["Zr", -1.73, -1.7, -2.44], ["Zr", 1.73, 1.7, -2.44]], "+1": [["O", -1.78, 0.35, 0.61], ["O", 1.77, -0.44, 0.61], ["O", 0.31, 1.67, -0.98], ["O", -0.36, -1.72, -0.89], ["Zr", 1.92, 1.81, 0.71], ["O", 0.33, 1.63, 2.24], ["O", -0.41, -1.71, 2.18], ["Zr", -1.95, -1.9, 0.7], ["Hf", -1.83, 1.87, -1.03], ["Hf", 1.82, -1.94, -1.02], ["O", 1.7, -0.48, -2.53], ["O", -1.74, 0.39, -2.53], ["Hf", -1.71, 1.71, 2.29], ["Hf", 1.7, -1.79, 2.28], ["Zr", 1.72, 1.66, -2.59], ["O", -1.74, 3.03, 0.67]]}}}, "notes": {"on all the methods": ["Charges from +2 to 0 were calculated, in a supercell of 72 atoms whose images lie 9.7 Å apart. There, at one mean-value k-point, away from Γ, VASP relaxed 28 defect structures with PBEsol, and then, with r²SCAN, the best at each charge that the defect held. A relaxation stops, often at its first step in the second functional, once it is predicted to gain under 4 meV more in the first or 8 meV in the second (16 after its first step), and that gain is counted. One that runs out of steps may have up to 50 meV left. The size correction (after Kumagai and Oba) uses a static permittivity of 27 to 32 by axis. Of the structures in PBEsol, 12 began from random places, at a charge of +2. Where PBEsol left other forms near the best there, the lowest few were relaxed in r²SCAN too. Last, three in PBEsol began from the best structure of a nearby charge. That stage found no clearly lower state that is counted. Since the first supercell's size can decide between close structures, one more of them, at a charge of +2, was relaxed in r²SCAN in a larger one too. No clearly lower state came of that.", "Only its likeliest places and some random ones were calculated, so a lower one may have been missed.", "A guest that takes a host atom's site, and leaves that atom between the others, can count as this defect too, but the search often misses such forms. The values aren't compared with those of the two as separate defects, which may cost less.", "Only the nearest neighbours are listed, so longer bonds may be left out.", "Every value leaves out spin–orbit coupling, which in r²SCAN hardly changes the host's gap.", "The host was relaxed with its symmetry kept. On a coarser k-mesh that both codes took, VASP's gap with the supercell's PAW files differs from our DFT code's in HSE06 by −0.014 eV (−0.3%), and in DD-RSH-CAM by −0.007 eV (−0.1%).", "DD-RSH-CAM's share of exact exchange comes from the electronic permittivity in r²SCAN, and wasn't made self-consistent. Fitted to the screening in the random-phase approximation on r²SCAN's bands, its inverse range is 1.44 Å⁻¹.", "The search can still miss a lower structure. In 91 settled defects of a random sample, twelve further random starting structures at each charge that they held lowered the least energy at some Fermi level by over 0.1 eV in 11, in r²SCAN's first supercell. The median of those falls was 0.4 eV (17% of the gap), and the largest 1.9 eV. Counting unstable charges too, 27 of 424 states fell by over 0.1 eV. This record's values include no such further random structures.", "To scale any error here, 0.1 eV is 1.9% of this crystal's gap in HSE06. The tests and other runs of ours that the methods' notes cite mostly used earlier builds of the programs."], "on r²SCAN": ["Aligned by the mean electrostatic potential, HSE06's valence-band top lies 0.70 eV below r²SCAN's, and its conduction-band bottom 0.42 eV above r²SCAN's, whose gap is 4.17 eV with the supercell's settings. Unless it is said below, a deep level stays put while those edges move, so its depth changes by that edge's shift.", "With r²SCAN, VASP also relaxed the states that are stable or nearly so in a larger supercell, of 144 atoms whose images lie 13.7 Å apart, and corrected them likewise. That changed their energies by 0.00 eV at +2 and +0.01 eV at +1 with the electron trapped. The results include those changes, while the structures and the relaxation that follows a capture are the first cell's. Any other charge takes the change of the nearest one that was repeated without a trapped carrier. Counting from the valence-band top, the first cell alone gave (+2/+1) at 4.63 eV; (+1/0) not settled.", "At the level (+2/+1) the electron is localised on a single Zr (one with 6 O neighbours). Its energy is taken from the orbital that it fills, in the distorted cell with that orbital empty, since r²SCAN would spread it out, and moves with the conduction-band bottom from r²SCAN to HSE06. The level (+1/0) isn't given: a further electron may well be held like the one before it, but this method can't show how deeply. It isn't known whether the defect can turn negative.", "At a charge of +2, it has 4 O at 1.94 Å. At a charge of +1 the defect has the localised electron. 59% of its orbital is on one Zr, with 13% on another Zr nearby. The first Zr's 6 bonds to O, of 2.02 to 2.26 Å, lengthen by between 0.00 and 0.09 Å. Farther out, one Zn at 2.82 Å moves most, by 0.17 Å.", "At a charge of +1 the defect can capture a hole from the valence-band top, which frees 4.65 eV. The atoms then move, by 2.0 amu^½ Å in mass-weighted distance, and give 0.87 eV to phonons, so the emission peaks at 3.78 eV. Of that relaxation, 0.33 eV is the correction for the cell's size, mostly for the ions' polarisation beyond it. The motion and its forces are only those within the cell. By the forces that set off that motion, the phonons' mean energy is 76 meV, and so the Huang–Rhys factor is 11. That makes the band 0.61 eV wide at half its height in the cold, and 0.64 eV at 300 K. The two states' parabolas cross 4.1 eV up, which is the classical barrier to capture without light. Any error in HSE06's gap passes into these energies. Stiff modes rule the phonons' mean energy, so the Huang–Rhys factor is a lower bound. The hole is taken from its band's edge, though by this method it first traps itself in this crystal, by 0.34 eV, which would lower the zero-phonon line by as much. In our tests of an earlier version of this method in GaN, emission peaks were 0.15 to 0.9 eV too low, or 4 to 26% of its gap.", "These further numbers aren't settled. A state at a charge of 0 isn't counted, since this method can't put a further, loosely held electron on the same footing as the trapped first one. If it is counted, then by r²SCAN's own states, at +2, +1 and 0, without the trapped one, (+1/0) lies 0.12 eV inside the conduction band. A carrier in a wide orbital is counted from its band edge there, and moves with it from r²SCAN to HSE06. The energy of so spread an electron depends on the cell. At its one k-point, the perfect crystal's lowest empty level lies 0.25 eV above the conduction-band bottom.", "By this method an electron also traps itself in the perfect crystal, by 0.37 eV, so no more than the rest of its depth binds it to the defect.", "These numbers aren't settled, and are only for information. With the Fermi level at the valence-band top, the formation energy came out at 5.25 eV or less at a charge of 0. A bound isn't a run's energy, but that of the next charge with a weakly bound carrier added.", "With the Fermi level less than 2.34 eV above the valence-band top its energy is below zero, so it would form until it had pushed the Fermi level back.", "HSE06 often makes so wide a gap too narrow, by a few tenths of an eV or, in the widest, by over 2 eV, so levels may lie further from one edge or both than is given, and one just inside the true gap may be missed. The edges' error also passes into the formation energies of charged states, and of those with a shallow or localised carrier.", "The chemical potentials rest on energies at 0 K in r²SCAN, by our DFT code, of the elements, the host and any competing phases, each relaxed within its symmetry and searched for lower magnetic states in small cells. Those phases were picked from lists of known and predicted crystals by earlier calculations and learned potentials' estimates, so one may have been missed. Unmeasured cells that seem to be only the host with a little of the guest weren't counted."], "on HSE06": ["Our DFT code then relaxed the perfect cell and five of the defect's structures in HSE06, on the same lattice. The perfect cell's atoms moved by up to 0.01 Å, which gained 0.09 eV, and the defect's structures were given the same moves beforehand. The valence-band top and the gap of 5.36 eV are HSE06's by our DFT code for the crystal's own cell, whose atoms were relaxed likewise, but on a k-mesh and with its symmetry kept. That widened the gap by 0.06 eV.", "A carrier that is widely spread in r²SCAN isn't shown to be localised in the hybrid. Such an electron's level is less sure.", "At each structure's end our DFT code searched for a lower electronic state, with the net spin free. The atoms were held in that search, so it can miss a state that is lower only once they have moved. For the states that count it found none more than 0.03 eV lower.", "At a charge of 0 the defect was also relaxed from the structure and spin that it has in DD-RSH-CAM, which gave no clearly lower state that it holds tightly.", "With r²SCAN, VASP also relaxed the states that are stable or nearly so in a larger supercell, of 144 atoms whose images lie 13.7 Å apart, and corrected them likewise. That changed their energies by 0.00 eV at +2 and +0.01 eV at +1. HSE06 wasn't run in that cell, and its energies at those charges are given the same changes. Any other charge takes the change of the nearest one that was repeated without a trapped carrier. Where its own electron is spread and not trapped, that state takes the change of the one without it.", "As the Fermi level rises through the gap, the defect's charge goes from +2 to +1, then 0. (+2/+1) lies 5.09 eV above the valence-band top and 0.27 eV below the conduction-band bottom. (+1/0) lies 5.12 eV above the valence-band top and 0.23 eV below the conduction-band bottom. No negative state was found to be stable in the gap.", "Counting from the valence-band top, the study from r²SCAN's energies, in HSE06's gap of 5.30 eV on r²SCAN's structure, has (+2/+1) at 4.65 eV; (+1/0) not settled. That study's energy at a charge of +1 isn't plain r²SCAN's, whose self-interaction tends to spread a carrier. The trapped electron's energy is taken from its orbital, as calculated in the same structure without that carrier.", "At a charge of +2, it has 4 O at 1.93 Å. At a charge of +1, with one unpaired electron and 52% of the atoms' spin on one Zr, it has 4 O at 1.91 to 1.97 Å. At a charge of 0, it has 4 O at 1.92 to 2.00 Å.", "The defect's own relaxation in HSE06 gained 0.01 eV at +2, 0.01 eV at +1 and 0.31 eV at 0. With self-interaction taken out, the study in r²SCAN traps an electron 0.65 eV from the conduction-band bottom, at a charge of +1. Methods can differ by half an eV or more on such a carrier, even on one structure.", "At a charge of +1 the defect can capture a hole from the valence-band top, which frees 5.09 eV. The atoms then move, by 2.0 amu^½ Å in mass-weighted distance, and give 0.96 eV to phonons, so the emission peaks at 4.13 eV. Of that relaxation, 0.38 eV is the correction for the cell's size, mostly for the ions' polarisation beyond it. The motion and its forces are only those within the cell. By the forces that set off that motion, the phonons' mean energy is 76 meV, and so the Huang–Rhys factor is 13. That makes the band 0.64 eV wide at half its height in the cold, and 0.67 eV at 300 K. The two states' parabolas cross 4.5 eV up, which is the classical barrier to capture without light. Any error in HSE06's gap passes into these energies. Stiff modes rule the phonons' mean energy, so the Huang–Rhys factor is a lower bound. This hybrid's light, as it's calculated here, wasn't checked against measurement.", "No run was made at a negative charge, since the search stops where PBEsol shows no level of the defect's own for more electrons, so such a state isn't ruled out.", "The charge +1 is stable by only 0.02 eV, which is within this method's error, so it may not be stable at all. HSE06 often makes so wide a gap too narrow, by a few tenths of an eV or, in the widest, by over 2 eV, so levels may lie further from one edge or both than is given, and one just inside the true gap may be missed."], "on DD-RSH-CAM": ["Our DFT code then relaxed the perfect cell and five of the defect's structures in DD-RSH-CAM, on the same lattice. The perfect cell's atoms moved by up to 0.02 Å, which gained 0.13 eV, and the defect's structures were given the same moves beforehand. The valence-band top and the gap of 6.52 eV are DD-RSH-CAM's by our DFT code for the crystal's own cell, whose atoms were relaxed likewise, but on a k-mesh and with its symmetry kept. That widened the gap by 0.09 eV. DD-RSH-CAM's share of exact exchange falls from 100% at short range to 22% at long range, which is the inverse of the crystal's electronic permittivity, and is half way between at 0.3 Å. Where a band edge is made of d levels whose shell isn't full, DD-RSH-CAM's gap can be far too wide: by 1 to 3 eV in the monoxides from MnO to NiO (Liu et al., 2020, J. Phys.: Condens. Matter 32, 015502). In our tests it is 0.7 eV too wide in TiO₂, whose shell is empty, and in LiCoO₂, whose cobalt has no moment, it is 6.5 eV where HSE06 gives 4.2.", "At each structure's end our DFT code searched for a lower electronic state, with the net spin free. The atoms were held in that search, so it can miss a state that is lower only once they have moved. For the states that count it found none more than 0.03 eV lower.", "At a charge of 0 the defect was also relaxed from the structure and spin that it has in HSE06, which gave the state that counts, whose gain on relaxing is from there.", "With r²SCAN, VASP also relaxed the states that are stable or nearly so in a larger supercell, of 144 atoms whose images lie 13.7 Å apart, and corrected them likewise. That changed their energies by 0.00 eV at +2 and +0.01 eV at +1. DD-RSH-CAM wasn't run in that cell, and its energies at those charges are given the same changes. Any other charge takes the change of the nearest one that was repeated without a trapped carrier. Where its own electron is spread and not trapped, that state takes the change of the one without it.", "As the Fermi level rises through the gap, the defect's charge goes from +2 to +1, then 0. (+2/+1) lies 5.81 eV above the valence-band top and 0.71 eV below the conduction-band bottom. (+1/0) lies 6.01 eV above the valence-band top and 0.51 eV below the conduction-band bottom. No negative state was found to be stable in the gap.", "Counting from the valence-band top, the study from r²SCAN's energies, in HSE06's gap of 5.3 eV, has (+2/+1) at 4.65 eV; (+1/0) not settled. That puts (+2/+1) 0.65 eV below HSE06's conduction-band bottom. That study's energy at a charge of +1 isn't plain r²SCAN's, whose self-interaction tends to spread a carrier. The trapped electron's energy is taken from its orbital, as calculated in the same structure without that carrier.", "At a charge of +2, it has 4 O at 1.92 Å. At a charge of +1, with one unpaired electron and 60% of the atoms' spin on one Zr, it has 4 O at 1.91 to 1.96 Å. At a charge of 0, it has 4 O at 1.91 to 1.99 Å.", "The defect's own relaxation in DD-RSH-CAM gained 0.03 eV at +2, 0.26 eV at +1 and 0.02 eV at 0. With self-interaction taken out, the study in r²SCAN traps an electron 0.65 eV from the conduction-band bottom, at a charge of +1. Methods can differ by half an eV or more on such a carrier, even on one structure.", "At a charge of +1 the defect can capture a hole from the valence-band top, which frees 5.81 eV. The atoms then move, by 1.8 amu^½ Å in mass-weighted distance, and give 1.13 eV to phonons, so the emission peaks at 4.69 eV. Of that relaxation, 0.36 eV is the correction for the cell's size, mostly for the ions' polarisation beyond it. The motion and its forces are only those within the cell. By the forces that set off that motion, the phonons' mean energy is 76 meV, and so the Huang–Rhys factor is 15. That makes the band 0.69 eV wide at half its height in the cold, and 0.73 eV at 300 K. The two states' parabolas cross 4.9 eV up, which is the classical barrier to capture without light. Any error in DD-RSH-CAM's gap passes into these energies. Stiff modes rule the phonons' mean energy, so the Huang–Rhys factor is a lower bound. This hybrid's light, as it's calculated here, wasn't checked against measurement.", "No run was made at a negative charge, since the search stops where PBEsol shows no level of the defect's own for more electrons, so such a state isn't ruled out.", "The charge +1 is stable by only 0.10 eV, which is within this method's error, so it may not be stable at all."]}, "run_times": ["HSE06 single point, with a search for lower states, in our DFT code (72 atoms): 20 s on one H200.", "HSE06 relaxation, with a search for lower states, in our DFT code (72 atoms): 18 s on one H200.", "HSE06 band edges of the host in our DFT code (6 atoms): 9 s on 16 vCPUs (AMD EPYC).", "HSE06 relaxation of the host's own cell in our DFT code (6 atoms): 38 s on 8 vCPUs (Intel Xeon).", "HSE06 band edges of the host in our DFT code (6 atoms): 15 s on 8 vCPUs (AMD EPYC).", "HSE06 relaxation, with a search for lower states, in our DFT code, 6 runs (72 to 73 atoms): 751 to 5,918 s each on 8 vCPUs (Intel Xeon).", "DD-RSH-CAM single point, with a search for lower states, in our DFT code (72 atoms): 28 s on one H200.", "DD-RSH-CAM relaxation, with a search for lower states, in our DFT code (72 atoms): 21 s on one H200.", "DD-RSH-CAM band edges of the host in our DFT code (6 atoms): 15 s on 16 vCPUs (AMD EPYC).", "DD-RSH-CAM relaxation of the host's own cell in our DFT code (6 atoms): 37 s on 8 vCPUs (AMD EPYC).", "DD-RSH-CAM band edges of the host in our DFT code (6 atoms): 45 s on 8 vCPUs (Intel Xeon).", "DD-RSH-CAM relaxation, with a search for lower states, in our DFT code, 5 runs (73 atoms): 2,396 to 12,594 s each on 8 vCPUs (AMD EPYC, Intel Xeon).", "HSE06 single point, with a search for lower states, in our DFT code (73 atoms): 212 s on 8 vCPUs (AMD EPYC).", "DD-RSH-CAM single point, with a search for lower states, in our DFT code (73 atoms): 432 s on 8 vCPUs (AMD EPYC).", "HSE06 single point of a reference in our DFT code (2 atoms): 28 s on 8 vCPUs (AMD EPYC).", "r²SCAN single point, with a search for lower states, in our DFT code, 3 runs (72 to 73 atoms): 53 to 95 s each on 8 vCPUs (AMD EPYC, Intel Xeon).", "r²SCAN single point of a reference in our DFT code (2 atoms): 6 s on 8 vCPUs (AMD EPYC)."]}